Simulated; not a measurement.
{"formula": "Cs4FeSbCl12", "space_group": "P4/mmm", "property": "refractive index and optical absorption", "method": {"name": "r²SCAN+U+rVV10 by independent particles, moved to HSE06's gap, without excitons, local fields, phonons or spin–orbit coupling", "program": "dft", "known_error": "We have no test on magnets, and in our tests on 54 other crystals with direct gaps over 1.2 eV, it missed the refractive index measured below the gap by 3% on average."}, "notes": ["In a magnet one shift for all transitions is crude, and those within an ion's own shell, which colour many such crystals, are missing. If p, d or f levels of Sb form a band edge, spin–orbit coupling mixes them, which can brighten a weak or forbidden transition, though not one that parity forbids.", "The onsets share the error of HSE06's gap. In our tests on 44 magnetic insulators of 3d metals, HSE06 missed the measured gap, mostly an edge of absorption, by 0.7 eV on average, and was usually too wide.", "The remaining notes are on the crystal's structure and ground state.", "In our tests on five chlorides and bromides, the gap in r²SCAN with a U was up to 1.5 eV too narrow.", "r²SCAN+U+rVV10 can choose the wrong magnetic order, or give one to a crystal that really has none."], "values": {"refractive_index_at_long_wavelengths": 1.83, "electronic_permittivity": 3.34, "refractive_index_at_589_nm": 1.97, "refractive_index_at_589_nm_by_polarisation": {"across c": 1.96, "along c": 1.98}, "birefringence_at_long_wavelengths": 0.018, "birefringence_at_589_nm": 0.023, "abbe_number": null, "onset_of_direct_absorption_at_1_per_μm_eV": 2.03, "onset_above_band_gap_eV": 0.26, "onset_of_direct_absorption_at_10_per_μm_eV": 3.75, "direct_absorption_at_589_nm_per_μm": 1.7, "efficiency_of_an_ideal_solar_cell_0.5_μm_thick_by_direct_absorption_percent": 17.3}, "structure": {"cell": {"a": 7.241, "c": 10.153}, "sites": [["Cs", "4i", 0, 0.5, 0.2287], ["Fe", "1a", 0, 0, 0], ["Sb", "1d", 0.5, 0.5, 0.5], ["Cl", "2g", 0, 0, 0.2389], ["Cl", "2h", 0.5, 0.5, 0.2643], ["Cl", "4j", 0.235, 0.235, 0], ["Cl", "4k", 0.2659, 0.2659, 0.5]], "relaxed_in": "r²SCAN+U+rVV10 (U = 2.5 eV on Fe)", "starting_structure": "a calculated one from the Materials Project"}, "ground_state": {"method": "r²SCAN+U+rVV10", "program": "dft", "energy_above_hull_meV_per_atom": 0, "magnetic_order": "antiferromagnetic"}, "notes_on_the_results": {"notes": ["Every transition is moved up by 0.81 eV, which makes the least direct gap 1.93 eV, as in HSE06. The band gap in HSE06 is 1.77 eV, and without phonons nothing is absorbed between the two. The calculated cell, of 36 atoms, is nearly 8 copies of a smaller one, whose bands it folds together, so the least direct gap here may be an indirect gap of that smaller cell.", "The transition across r²SCAN+U+rVV10's least direct gap is forbidden or nearly so: its Kane energy 2|p|²/m is under 0.01 eV. No transition at that point up to 3.0 eV higher has a mean Kane energy of 1 eV.", "The polarisations' onsets lie close together: their spread, from where one reaches 1 per μm to where all do, is 0.01 eV.", "Up to 9 eV, the mean ε₂, smoothed by 0.1 eV, has peaks of 0.66 at 2.6 eV, 2.0 at 4.1 eV, 1.7 at 5.7 eV and 3.1 at 7.4 eV.", "Light of 589 nm lies above the direct gap, so the index there is the real part of a complex one, which we haven't tested and which can change fast with the wavelength. The mean index doesn't rise from 656 nm to 486, where it is 1.93 and 1.88, so it has no Abbe number.", "Sunlight (AM1.5G) offers 20.6 mA/cm² above the band gap of 1.77 eV, of which a film 500 nm thick on a mirror, with no reflection at its front, absorbs 12.9 by direct transitions. With only the radiative loss of a perfect absorber with that gap, a film's efficiency would be 17.3%."]}, "run_times": {"this_property": ["HSE06 single point with band energies (36 atoms, 9 k-points, bands at 5 k-points, spin-polarised): 2.1 min on 32 vCPUs (Intel Xeon).", "r²SCAN+U+rVV10 single point with independent-particle optics (36 atoms, 36 k-points, 18-point k-mesh for the optics, 347 bands, k·p interpolation between the k-points, spin-polarised): 88 s on 16 vCPUs (AMD EPYC).", "r²SCAN+U+rVV10 single point with independent-particle optics (36 atoms, 36 k-points, 1 k-point for the optics, 66 empty bands, spin-polarised): 90 s on 16 vCPUs (Intel Xeon).", "Together these used 1.9 vCPU-hours."]}}